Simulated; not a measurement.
{"formula": "VWMn4", "space_group": "F-43m", "property": "electric field gradients and quadrupole couplings", "method": {"name": "r²SCAN", "program": "dft", "known_error": "In our tests on 74 crystals, none a known magnet or with a U, 83 quadrupole couplings lay typically 10% from the measured ones, but small ones can be far off, and in four salts with nearly degenerate d orbitals Fe's Mössbauer splittings were mostly 1.6 to 3 times too large."}, "notes": ["The gradients are for atoms at rest. Vzz is the tensor's principal value of largest size. A coupling is the size of eQVzz/h, for the isotope's tabulated quadrupole moment Q (Stone, IAEA, INDC(NDS)-0833, 2021).", "Spin–orbit coupling is left out, which can move the gradients at and beside W. In our tests it moved some heavy elements' by next to nothing, and Bi's in Bi₂Se₃ by over half.", "We haven't compared a gradient at W with measurement, so the known error doesn't cover it.", "The remaining notes are on the crystal's structure and ground state.", "r²SCAN can give a metal moments that are too large, or that the real one lacks, and can choose the wrong order."], "caution": "Some of these results are doubtful; see the notes after them.", "values": {"sites": {"V": {"Vzz_1e21_V_per_m2": -1.44, "asymmetry": 0.74, "isotope": "51V", "quadrupole_coupling_size_MHz": 1.81, "highest_NQR_line_MHz": 0.366}, "W": {"Vzz_1e21_V_per_m2": -7.35, "asymmetry": 0.34}, "Mn": {"Vzz_1e21_V_per_m2": -2.9, "asymmetry": 0.03, "Vzz_axis": "towards a neighbouring Mn", "isotope": "55Mn", "quadrupole_coupling_size_MHz": 23.1, "highest_NQR_line_MHz": 6.94}}}, "structure": {"cell": {"a": 6.73}, "sites": [["V", "4a", 0, 0, 0], ["W", "4c", 0.25, 0.25, 0.25], ["Mn", "16e", 0.6255, 0.6255, 0.6255]], "relaxed_in": "r²SCAN", "starting_structure": "a calculated one from the Alexandria database"}, "ground_state": {"method": "r²SCAN", "program": "dft", "energy_above_hull_meV_per_atom": 222, "magnetic_order": "ferrimagnetic", "kind_of_order_is_decided_in_this_method": false}, "notes_on_the_results": {"notes": ["Among the atoms of Mn, Vzz lies along 4 different directions.", "By Löwdin's projections, Mn's d orbitals hold 5.84 electrons, and dxy + dx²−y² − (dxz + dyz)/2 − dz² is −0.15, with z along the axis of Vzz. These counts move charge from anions to cations, so they compare only between sites with like neighbours, and to about 0.03 electron. A positive imbalance makes Vzz more positive, but uneven p orbitals, which aren't counted, often outweigh it.", "At V and W, a coarser mesh of k-points may change the gradient by up to a quarter, or by 0.04 × 10²¹ V/m² where it is small.", "The gradients are those of the magnetic state, whose order, uneven filling of the orbitals or slight distortion can give a site a gradient or an asymmetry that the structure's symmetry forbids. Where it makes a site's atoms differ, the largest is given. Vzz runs from −2.90 to −2.52 at Mn. An NQR line leaves out the hyperfine field of that order, which would split it.", "The remaining notes are on the crystal's structure and ground state.", "The magnetic order is undecided, since the lowest states are too close to rank with confidence.", "In its magnetic order, a distortion strains the crystal by up to 2.0% and shifts atoms by up to 0.04 Å, which is averaged out in the structure that is given."]}, "run_times": {"this_property": ["r²SCAN single point with electric field gradients, 2 runs (6 atoms, spin-polarised): 2.0 min (2,400 k-points) and 2.2 min (17×17×17 k-mesh) on 16 vCPUs (AMD EPYC).", "r²SCAN single point (6 atoms, 1,152 k-points, spin-polarised): 2.3 min on 4 vCPUs (AMD EPYC).", "Together these used 77 vCPU-minutes."]}}